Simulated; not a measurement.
{"formula": "GaP", "space_group": "F-43m", "property": "the elastic constants, and the bulk, shear and Young's moduli, in HSE06", "method": {"name": "small strains in HSE06, starting from the crystal as relaxed in HSE06", "program": "dft", "run_in": "HSE06", "as_run": ["The DFT code strained the relaxed crystal in HSE06. Its stresses are corrected for a coarse k-mesh by runs of r²SCAN."], "in_general": "The crystal is relaxed in HSE06, with D3 dispersion if its ground state is in HSE06+D3 or has layers, chains or molecules, and strained slightly along each independent direction, in its magnetic order. Each cell's atoms are relaxed on a coarse k-mesh, and r²SCAN's change of stress on a fine one corrects for that, except in magnetic, correlated or nearly gapless insulators. The moduli are Hill's means at 0 K. The DFT code relaxes the crystal and each strained cell's atoms, and gives the stresses. Our own scripts combine them and fit the constants."}, "notes": ["The DFT code strained the relaxed crystal in HSE06. Its stresses are corrected for a coarse k-mesh by runs of r²SCAN."], "values": {"bulk_modulus_in_HSE06_in_GPa": 87, "shear_modulus_in_HSE06_in_GPa": 57, "Young's_modulus_in_HSE06_in_GPa": 141}, "structure": {"cell": {"a": 5.467}, "sites": [["Ga", "4a", 0, 0, 0], ["P", "4c", 0.25, 0.25, 0.25]], "relaxed_in": "HSE06", "starting_structure": "a measured one from the Crystallography Open Database"}, "notes_on_the_results": {"notes": ["Elastic constants in GPa (atoms relaxed under strains of about 1%): C₁₁ = 141, C₁₂ = 60.2, C₄₄ = 72.4.", "A polycrystal, by Hill's mean: bulk modulus 87.2 GPa, shear modulus 57.4 GPa, Young's modulus 141 GPa, Poisson's ratio 0.23.", "Held at the hybrid's lattice and not its own, and with its atoms relaxed, r²SCAN gives a bulk modulus of 84.5 GPa and a shear modulus of 57.5 GPa."]}, "run_times": {"this_calculation": ["r²SCAN relaxation in a fixed cell for the elastic constants, 3 runs (2 atoms, 432 k-points): from 1 s (1 step) to 6 s (3 steps) on 4 vCPUs (Intel Xeon), summing to 13 s.", "HSE06 relaxation in a fixed cell for the elastic constants, 2 runs (2 atoms, 5×5×5 k-mesh, 2 steps): 7 to 31 s each on 16 vCPUs (Intel Xeon).", "r²SCAN single point for the elastic constants, 4 runs (2 atoms): from 1 s (5×5×5 k-mesh) to 2 s (432 k-points) on 4 vCPUs (Intel Xeon), summing to 6 s.", "Together these used 11 vCPU-minutes."]}}